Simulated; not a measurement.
{"formula": "LaMgCu2Al", "space_group": "I-4m2", "property": "plasma frequency and Fermi velocity", "method": {"name": "r²SCAN", "program": "The DFT code and BoltzTraP2 26.3.1", "known_error": "In our tests on 28 metals, its plasma frequencies missed the measured ones by 13% in the median and were mostly too high, most of all in the magnets Fe and FeSn, at 1.7 and 2.6 times the measured."}, "notes": ["BoltzTraP2 interpolated the bands from 187 irreducible k-points. The sums over the Fermi surface are at 300 K, without spin–orbit coupling. The plasma frequency is Drude's, unscreened. All electrons are taken to have one mean free path λ, which isn't calculated. Correlations that make electrons heavier are left out."], "structure": {"cell": {"a": 4.201, "c": 11.211}, "sites": [["La", "2a", 0, 0, 0], ["Mg", "2c", 0, 0.5, 0.25], ["Cu", "4e", 0, 0, 0.3885], ["Al", "2d", 0, 0.5, 0.75]], "relaxed_in": "r²SCAN", "starting_structure": "a calculated one from the Alexandria database"}, "values": {"plasma_frequency_eV": 4.95, "rms_fermi_velocity_1e5_m_per_s": 4.54, "resistivity_times_mean_free_path_1e-16_ohm_m2": 9.96, "lowest_plasma_frequency_eV": 4.26, "highest_plasma_frequency_eV": 5.26, "resistivity_times_mean_free_path_along_best_axis_1e-16_ohm_m2": 8.65, "resistivity_times_mean_free_path_along_worst_axis_1e-16_ohm_m2": 14.3}, "ground_state": {"method": "r²SCAN", "program": "dft", "energy_above_hull_meV_per_atom": 65, "magnetic_order": "none"}, "notes_on_the_results": {"notes": ["The plasma frequency is 5.26 eV in the ab plane and 4.26 along c, with a root mean square of 4.95. On their own k-mesh, these sums have 0.90 states per eV and atom at the Fermi level.", "The resistivity times λ is 8.65 × 10⁻¹⁶ Ω m² in the ab plane and 14.3 along c, with a harmonic mean of 9.96."]}, "run_times": {"this_property": ["r²SCAN single point with band energies, 3 runs (5 atoms, 512 k-points): from 15 s (bands at 89 k-points) to 31 s (bands at 320 k-points) on 4 vCPUs (AMD EPYC), summing to 66 s.", "BoltzTraP2, band interpolation and Boltzmann transport, 2 runs (5 atoms, 5 bands): 9 s (89 irreducible k-points) and 10 s (187 irreducible k-points) on 4 vCPUs (AMD EPYC).", "Together these used 5.7 vCPU-minutes."]}}